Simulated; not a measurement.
{"formula": "Rb2TlNpSe4", "space_group": "P2/m", "property": "orbital make-up of the electronic states", "method": {"name": "r²SCAN+rVV10, with Löwdin's projections of the states", "program": "our DFT code", "known_error": "In our tests on 61 crystals, our DFT code and VASP agreed within 0.05 eV on a centre and 1 point on a share nine times in ten, but another choice of orbitals often changes a share by 10 to 60% of itself, and typically moves a centre by 0.1 eV, or by 0.3 for an early metal's d and 0.7 for a metal's p."}, "notes": ["Our DFT code projects the states on free atoms' orbitals, made orthogonal by Löwdin's method, and our own script averages over energy, so counts and shares are approximate.", "A shell's centre is the mean energy of the middle 80% of its filled states, over all its element's atoms, and its marks are the means around their 10% and 90% points. Its count includes its share of the bonds, so a formally empty shell has one too.", "Energies are from the Fermi level, and states are counted down to −12 eV, or −17 for Rb 4p, Tl 6s, Tl 6p, Np 6d and Se 4p. A shell may have gaps between its marks, so its centre is a mean and needn't be a level. Weight in a distant band can pull a mark far out, and the centre too.", "In reality the 5f states of Np are much changed by spin–orbit coupling and by correlation, which are left out, so their figures are only a rough guide.", "Densities of states are of both spins, and are converged to about 5%, except beside narrow peaks and in dips. Those at the Fermi level are averaged over about 0.1 eV, so beside a steep edge they take in its tail.", "The empty d shell of Rb isn't projected on, though those of Ca, Sr and Ba are. So the other atoms' figures take in part of that weight, and can read up to about a fifth higher than they would beside one of those three.", "The rest of the states lies in shells that aren't named, such as most elements' outer s, or in no orbital, as between the atoms. Most metals' empty p shells aren't projected on, so their neighbours' counts and shares take in part of that weight.", "The d shell of Np is wide enough to take in part of the neighbours' states, so its weight in the filled states and at the Fermi level can be too high.", "These states are calculated without spin–orbit coupling, which would split Rb 4p, Se 4p and Tl 6p.", "The remaining notes are on the crystal's structure and ground state.", "A partly filled 5f shell has several states in r²SCAN, and a calculation can end in one that is up to 0.1 eV per atom above the lowest, with another gap and another ranking of the magnetic orders.", "The ground state's moments on neptunium are the spins alone, without the orbital moments that spin–orbit coupling brings. The real moments on neptunium, and their order, may be quite different, or they may vanish.", "r²SCAN puts the filled 5f levels of neptunium too high and the empty ones too low, which can close a gap.", "r²SCAN+rVV10 can give a metal moments that are too large, or that the real one lacks, and can choose the wrong order."], "structure": {"cell": {"a": 7.609, "b": 4.227, "c": 8.208, "beta": 107.58}, "sites": [["Rb", "1a", 0, 0, 0], ["Rb", "1e", 0.5, 0.5, 0], ["Tl", "1f", 0, 0.5, 0.5], ["Np", "1g", 0.5, 0, 0.5], ["Se", "2m", 0.2396, 0, 0.6942], ["Se", "2n", 0.278, 0.5, 0.2985]], "relaxed_in": "r²SCAN+rVV10", "starting_structure": "a calculated one from the Alexandria database"}, "values": {"filled_shells": {"Rb 4p": {"electrons_per_atom": 6.0, "centre_eV": -11.27, "lower_mark_eV": -11.6, "upper_mark_eV": -11.0}, "Tl 6s": {"electrons_per_atom": 1.4, "centre_eV": -5.53, "lower_mark_eV": -7.9, "upper_mark_eV": -1.0}, "Tl 6p": {"electrons_per_atom": 1.3, "centre_eV": null, "lower_mark_eV": null, "upper_mark_eV": -2.0}, "Np 6d": {"electrons_per_atom": 2.1, "centre_eV": null, "lower_mark_eV": null, "upper_mark_eV": -1.4}, "Np 5f": {"electrons_per_atom": 4.1, "centre_eV": -0.77, "lower_mark_eV": -1.9, "upper_mark_eV": -0.3}, "Se 4p": {"electrons_per_atom": 4.7, "centre_eV": -2.16, "lower_mark_eV": -3.7, "upper_mark_eV": -1.2}}, "states_at_the_fermi_level_per_eV_per_atom": 0.24, "shares_at_the_fermi_level_percent": {"Se 4p": 38, "Np 5f": 27, "Tl 6s": 20, "Np 6d": 10, "Tl 6p": 1, "the rest": 5}, "states_at_the_fermi_level_per_eV_per_atom_of_its_element": {"Tl 6s": 0.38, "Tl 6p": 0.012, "Np 6d": 0.19, "Np 5f": 0.51, "Se 4p": 0.18}}, "ground_state": {"method": "r²SCAN+rVV10", "program": "our DFT code", "energy_above_hull_meV_per_atom": 54, "magnetic_order": "antiferromagnetic"}, "notes_on_the_results": {"notes": ["Part of Tl 6p lies far down, among the s bands, which pull its lower mark down to −12.6 eV, and can pull its centre too, which comes out at −4.98 eV, so neither is given as a value.", "Part of Np 6d lies far down, among the s bands, which pull its lower mark down to −12.5 eV, and can pull its centre too, which comes out at −3.90 eV, so neither is given as a value.", "Within 1.5 eV of the Fermi level the density of states, per eV and atom and averaged over about 0.1 eV, is highest (1.72) at −1.45 eV. It stays above half of that from −2.68 to −1.18 eV, which reaches beyond those 1.5 eV. Unaveraged, it is under 0.002, as in a gap or a very light band, from about +0.83 to +1.33 eV.", "The remaining notes are on the crystal's structure and ground state.", "Spin–orbit coupling takes the ground state's density of states at the Fermi level from 0.24 to 0.30 per eV per atom."]}, "run_times": {"this_property": ["Our DFT code, r²SCAN+rVV10 single point with density of states (16 atoms, 108 k-points, 672-point k-mesh for the density of states, spin-polarised): 2.7 min on 16 vCPUs (Intel Xeon)."]}}